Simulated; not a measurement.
{"formula": "CaLaCr2O6", "space_group": "Pmn2_1", "property": "altermagnetism and spin splitting", "method": {"name": "r²SCAN+U (U = 1 eV on Cr)", "program": "dft", "known_error": "Its classing of a given order agreed with a second analysis for all 137 antiferromagnets in our tests, so it is as sure as the calculated order and structure."}, "notes": ["These values belong to the calculated collinear order, which may well not be the real one, and another order would have others.", "In the calculated order, spins are opposed in half of the Cr–Cr pairs at 3.79 Å and in half at 3.81 Å. The real crystal's pattern can be another.", "The remaining notes are on the crystal's structure and ground state.", "In our tests on oxides, the gap in r²SCAN with a U missed measured ones by 0.5 eV on average, and was about as often too wide as too narrow.", "r²SCAN+U can choose the wrong magnetic order, or give one to a crystal that really has none."], "caution": "The crystal's structure or ground state is in some doubt; see the notes after the results.", "values": {"is_altermagnet": false, "largest_spin_moment_within_a_sphere_μB": 2.24, "best_other_order_less_best_altermagnet_meV_per_magnetic_atom": -5.0}, "structure": {"cell": {"a": 7.723, "b": 5.372, "c": 5.375}, "sites": [["Ca", "2a", 0, 0.2157, 0], ["La", "2a", 0, 0.7287, 0.4919], ["Cr", "4b", 0.2496, 0.2512, 0.4942], ["O", "2a", 0, 0.2602, 0.5642], ["O", "2a", 0, 0.764, 0.9352], ["O", "4b", 0.2132, 0.4653, 0.2083], ["O", "4b", 0.2189, 0.9705, 0.2732]], "relaxed_in": "r²SCAN+U (U = 1 eV on Cr)", "starting_structure": "a calculated one from the Materials Project"}, "ground_state": {"method": "r²SCAN+U", "program": "dft", "energy_above_hull_meV_per_atom": 23, "magnetic_order": "antiferromagnetic"}, "notes_on_the_results": {"notes": ["It isn't an altermagnet, since a translation takes one spin's atoms to the other's, which makes the two spins' bands the same at every k-point. Of the orders that were searched, the best altermagnet lies 5 meV per Cr higher. The two oppose about the same shares of the near pairs of spins, so a list of orders by those shares may show them as one.", "The remaining notes are on the crystal's structure and ground state.", "In its magnetic order, a distortion strains the crystal by up to 0.7% and shifts atoms by up to 0.03 Å, which is averaged out in the structure that is given."]}}